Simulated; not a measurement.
{"formula": "Sr8Mn3N8", "space_group": "C2/m", "property": "orbital make-up of the electronic states", "method": {"name": "r²SCAN, with Löwdin's projections of the states", "program": "our DFT code", "known_error": "In our tests on 61 crystals, our DFT code and VASP agreed within 0.05 eV on a centre and 1 point on a share nine times in ten, but another choice of orbitals often changes a share by 10 to 60% of itself, and typically moves a centre by 0.1 eV, or by 0.3 for an early metal's d and 0.7 for a metal's p."}, "notes": ["Our DFT code projects the states on free atoms' orbitals, made orthogonal by Löwdin's method, and our own script averages over energy, so counts and shares are approximate.", "A shell's centre is the mean energy of the middle 80% of its filled states, over all its element's atoms, and its marks are the means around their 10% and 90% points. Its count includes its share of the bonds, so a formally empty shell has one too.", "What a shell has below the lowest energy that is counted, as in the 2s bands of N, O and F, is left out, so its count can be short.", "Energies are from the Fermi level, and states are counted down to −12 eV. A shell may have gaps between its marks, so its centre is a mean and needn't be a level. Weight in a distant band can pull a mark far out, and the centre too.", "Densities of states are of both spins, and are converged to about 5%, except beside narrow peaks and in dips. Those at the Fermi level are averaged over about 0.1 eV, so beside a steep edge they take in its tail.", "The rest of the states lies in shells that aren't named, such as most elements' outer s, or in no orbital, as between the atoms. Most metals' empty p shells aren't projected on, so their neighbours' counts and shares take in part of that weight.", "The empty d shell of Sr is projected on for the shares, and not for the counts.", "The d shell of Sr is wide enough to take in part of the neighbours' states, so its weight at the Fermi level can be too high.", "The remaining notes are on the crystal's structure and ground state.", "r²SCAN can give a metal moments that are too large, or that the real one lacks, and can choose the wrong order."], "caution": "The crystal's structure or ground state is in some doubt; see the notes after the results.", "structure": {"cell": {"a": 18.904, "b": 5.316, "c": 7.574, "beta": 106.82}, "sites": [["Sr", "4i", 0.0952, 0, 0.4716], ["Sr", "4i", 0.1686, 0, 0.9636], ["Sr", "4i", 0.3017, 0, 0.6926], ["Sr", "4i", 0.4707, 0, 0.2491], ["Mn", "2a", 0, 0, 0], ["Mn", "4i", 0.3118, 0, 0.2937], ["N", "4i", 0.0268, 0, 0.7784], ["N", "4i", 0.2253, 0, 0.3278], ["N", "4i", 0.3222, 0, 0.0768], ["N", "4i", 0.3918, 0, 0.4872]], "relaxed_in": "r²SCAN", "starting_structure": "a calculated one from the Materials Project"}, "values": {"filled_shells": {"Mn 3d": {"electrons_per_atom": 5.3, "centre_eV": -3.02, "lower_mark_eV": -4.7, "upper_mark_eV": -0.6}, "N 2p": {"electrons_per_atom": 4.5, "centre_eV": -3.06, "lower_mark_eV": -4.5, "upper_mark_eV": -1.5}}, "states_at_the_fermi_level_per_eV_per_atom": 0.24, "mean_states_per_eV_per_atom_in_ranges_from_the_fermi_level": {"−1.5 to 0 eV": 0.28, "−0.3 to 0 eV": 0.38, "0 to 0.3 eV": 0.26, "0 to 1.5 eV": 0.32}, "shares_at_the_fermi_level_percent": {"Mn 3d": 42, "N 2p": 40, "Sr 4d": 14, "the rest": 4}, "states_at_the_fermi_level_per_eV_per_atom_of_its_element": {"Sr 4d": 0.077, "Mn 3d": 0.63, "N 2p": 0.23}}, "ground_state": {"method": "r²SCAN", "program": "our DFT code", "energy_above_hull_meV_per_atom": 17, "magnetic_order": "ferrimagnetic"}, "notes_on_the_results": {"notes": ["Within 1.5 eV of the Fermi level the density of states, per eV and atom and averaged over about 0.1 eV, is highest (0.73) at the upper end of that range. Within 1.5 eV of the Fermi level it is lowest (0.073) at −0.90 eV.", "The remaining notes are on the crystal's structure and ground state.", "Without a U, r²SCAN may turn an insulating nitride with moments into a metal: in our tests HSE06 opened a gap of over 0.3 eV in 12 of 40 such metals."]}, "run_times": {"this_property": ["Our DFT code, r²SCAN single point with density of states, 2 runs (19 atoms, 245 k-points, 1,521-point k-mesh for the density of states, spin-polarised): 11 to 12 min each on 16 vCPUs (AMD EPYC).", "Of these, the runs added for the analysis of the shells (methods run: r²SCAN) used 3.2 vCPU-hours.", "Of these, the runs added for the analysis of the Fermi level (methods run: r²SCAN) used 3.0 vCPU-hours.", "A calculation may also rest on runs that weren't added for it."]}}